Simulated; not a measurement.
{"formula": "Ba(N3)2", "space_group": "P2_1/m", "property": "point defect", "of": {"defect": "Si on N's site", "site": ["N", "2e", 0.3506, 0.25, 0.8923]}, "method": {"name": "DD-RSH-CAM supercell at one k-point, with the atoms held where r²SCAN left them after a search in PBEsol, and corrected for its size", "program": "VASP 6.6.1, with our DFT code for the band gap and the permittivities, and pydefect 0.10.1 for the correction", "known_error": "Four deep acceptors' levels were 0.4 to 1.2 eV deeper than measured."}, "notes": ["Only the nearest neighbours are listed, so longer bonds may be left out.", "The remaining notes are on the crystal's structure and ground state.", "r²SCAN makes azides too stable beside N₂. So an azide can seem stable though the real one would release energy by giving off N₂.", "The gap in r²SCAN is typically 20 to 30% too narrow, by our tests."], "caution": "Some of these results are doubtful; see the notes after them.", "values": {"host_band_gap_eV": 6.85, "stable_charges": null, "transition_levels": [{"charges": "+3/+2", "above_valence_band_eV": 2.27, "below_conduction_band_eV": 4.58}, {"charges": "+2/0", "above_valence_band_eV": null, "below_conduction_band_eV": null}, {"charges": "0/-1", "above_valence_band_eV": 3.67, "below_conduction_band_eV": 3.18}]}, "structure": {"cell": {"a": 5.451, "b": 4.389, "c": 9.632, "beta": 99.26}, "sites": [["Ba", "2e", 0.1723, 0.25, 0.2174], ["N", "2e", 0.1384, 0.25, 0.9033], ["N", "2e", 0.3506, 0.25, 0.8923], ["N", "2e", 0.5613, 0.25, 0.8838], ["N", "2e", 0.709, 0.25, 0.3342], ["N", "2e", 0.7423, 0.25, 0.4576], ["N", "2e", 0.7752, 0.25, 0.5813]], "relaxed_in": "r²SCAN", "starting_structure": "a measured one from the Crystallography Open Database"}, "ground_state": {"method": "r²SCAN", "program": "our DFT code", "energy_above_hull_meV_per_atom": 65, "magnetic_order": "none"}, "notes_on_the_results": {"notes": ["Charges from +3 to −1 were calculated, in a supercell of 56 atoms whose images lie 10.3 Å apart. There, at one mean-value k-point, away from Γ, VASP relaxed 20 defect structures with PBEsol, and then, with r²SCAN, the best at each charge that the defect held. A relaxation stops, often at its first step in the second functional, once it is predicted to gain under 4 meV more in the first or 8 meV in the second, and that gain is counted. One that runs out of steps may have up to 50 meV left. The size correction (after Kumagai and Oba) uses a static permittivity of 5.3 to 8.1 by axis. Of three sites it is on the one that is lowest at a charge of −1, by 1.44 and 1.63 eV in PBEsol. Its other charges were started only there, and on another site its levels may differ. Of the six sites that N has, only three were calculated.", "VASP then ran DD-RSH-CAM on five of the defect's structures and on the perfect cell, with the atoms held. Those are the states that were stable in r²SCAN or might become so, and the hybrid hasn't tested any other charge. The valence-band top is the perfect cell's highest level, moved by r²SCAN's step from its k-point to the true top, and the gap of 6.8 eV is DD-RSH-CAM's by our DFT code. DD-RSH-CAM's share of exact exchange falls from 100% at short range to 34% at long range, which is the inverse of the crystal's electronic permittivity, and is half way between at 0.4 Å.", "At a charge of +1 it was run only without spin, between two states that have spin. So a lower state there may have been missed, and the level that skips it isn't settled.", "As the Fermi level rises through the gap, the defect's charge seems to go from +3 to +2, then 0, then −1. (+3/+2) lies 2.27 eV above the valence-band top and 4.58 eV below the conduction-band bottom. (+2/0) isn't settled, and came out 3.18 eV above the valence-band top and 3.67 eV below the conduction-band bottom. It takes more than one electron at once, but there the charge +1 lies 0.04 eV higher, so near that a negative U isn't shown. (0/−1) lies 3.67 eV above the valence-band top and 3.18 eV below the conduction-band bottom.", "Counting from the valence-band top, the study from r²SCAN's energies, in HSE06's gap of 5.1 eV, has (+3/+2) at 1.19 eV; (+2/0) at 1.65 eV; (0/−1) at 2.40 eV. That puts (+3/+2) 3.90 eV, (+2/0) 3.45 eV and (0/−1) 2.69 eV below HSE06's conduction-band bottom.", "At a charge of −1, it has 2 N at 1.60 Å, where N had 2 N at 1.17 Å, and lies 0.5 Å off the site. At a charge of 0, with one unpaired electron and 73% of the atoms' spin on one N, it has 4 N at 1.62 to 1.90 Å, where N had 2 N at 1.17 Å, and lies 0.9 Å off the site, and 2 N atoms have moved 0.7 Å towards the defect's site. At a charge of +2, with one unpaired electron and 91% of the atoms' spin on five N, it has 4 N at 1.70 to 1.81 Å, where N had 2 N at 1.17 Å, and lies 1.6 Å off the site, and 2 N atoms have moved 2.2 to 2.3 Å towards the defect's site. At a charge of +3, it has 5 N at 1.73 to 1.95 Å, where N had 2 N at 1.17 Å, and lies 1.7 Å off the site, and 2 N atoms have moved 2.2 to 2.4 Å towards the defect's site.", "At a charge of 0, DD-RSH-CAM leaves a force of 2.5 eV/Å, net of any in the perfect cell, on an atom, so that state might gain up to some tenths of an eV by relaxing."]}, "run_times": {"this_property": ["Our DFT code, r²SCAN DFPT permittivity and Born charges with their ground state (14 atoms, 48 k-points, further k-points of its own for the field's response): 13 s on 16 vCPUs (AMD EPYC).", "Our DFT code, RPA@r²SCAN dielectric matrix at one q-point with its ground state (14 atoms, 4 k-points, 949 empty bands, 150 eV screening cutoff): 22 s on 16 vCPUs (AMD EPYC).", "Our DFT code, DD-RSH-CAM single point (14 atoms, 24 k-points): 37 s on 16 vCPUs (AMD EPYC).", "Our DFT code, DD-RSH-CAM's screened stand-in single point with band energies (14 atoms, 24 k-points, bands at 1 k-point): 82 s on 16 vCPUs (AMD EPYC).", "Our DFT code, r²SCAN single point (14 atoms, 48 k-points): 8 s on 4 vCPUs (AMD EPYC).", "Our DFT code, HSE06 single point with band energies (14 atoms, 24 k-points, bands at 1 k-point): 43 s on 16 vCPUs (AMD EPYC).", "Our DFT code, r²SCAN single point with band energies (14 atoms, 105 k-points, bands at 4 k-points): 11 s on 4 vCPUs (AMD EPYC).", "Our DFT code, r²SCAN DFPT Γ-point phonons, permittivity and Born charges with their ground state (14 atoms, 48 k-points, further k-points of its own for the field's response): 17 s on 16 vCPUs (AMD EPYC).", "pydefect, finite-size charge corrections, 26 runs: 2 to 3 s each on 4 vCPUs (AMD EPYC), summing to 65 s.", "Its runs, timed or not, include those on the perfect crystal, and the semilocal search for the defect's structures."]}}